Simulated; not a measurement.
{"formula": "La2(CN2)3", "space_group": "C2/m", "property": "dielectric response", "method": {"name": "r²SCAN perturbation theory, at 0 K", "program": "dft", "known_error": "In our tests against measurements, in r²SCAN, electronic permittivities of main-group and closed-shell compounds were typically 4% too high (65 crystals), and static ones under 20 were 4% off (85, mostly measured at room temperature)."}, "notes": ["The indices and the reflectance, at normal incidence, hold well below the gap and above the vibrations, and the polarisability is by Clausius and Mossotti's relation. A single permittivity is a mean over directions, and the single index and the reflectance follow from the mean electronic permittivity. The principal indices are listed lowest first, and the birefringence is their spread.", "Tensors have x along a and y in the plane of a and b, and a Born tensor is that of the atom at its site's listed position, with a row for each direction of the field. An element's sites are numbered in the structure's order.", "The listed frequencies are harmonic, at Γ and transverse, with each degenerate set given once. Stability away from Γ wasn't calculated.", "The remaining notes are on the crystal's structure and ground state.", "The gap in r²SCAN is typically 20 to 30% too narrow, by our tests."], "caution": "Some of these results are doubtful; see the notes after them.", "structure": {"cell": {"a": 15.159, "b": 4.085, "c": 5.368, "beta": 96.68}, "sites": [["La", "4i", 0.1352, 0, 0.5746], ["C", "2a", 0, 0, 0], ["C", "4i", 0.328, 0, 0.9052], ["N", "4i", 0.0103, 0, 0.2297], ["N", "4i", 0.3114, 0, 0.6735], ["N", "4i", 0.3415, 0, 0.1324]], "relaxed_in": "r²SCAN", "starting_structure": "a calculated one, made by putting other elements into a structure from the Materials Project or the Crystallography Open Database and relaxing it with the learned potential PET-OMat"}, "values": {"static_permittivity": 12.0, "electronic_permittivity": 4.2, "ionic_permittivity": 7.76, "refractive_index": 2.05, "principal_refractive_indices": [1.789, 1.841, 2.45], "birefringence": 0.661, "reflectance_below_the_gap": 0.118, "electronic_polarisability_Å3_per_formula_unit": 20.3, "static_permittivity_tensor": [[9.48, 0, -0.05], [0, 9.09, 0], [-0.05, 0, 17.3]], "electronic_permittivity_tensor": [[3.39, 0, 0.13], [0, 3.2, 0], [0.13, 0, 6.0]], "born_charges_e": [{"site": "La", "mean": 4.43, "tensor": [[4.12, 0, 0.19], [0, 3.91, 0], [0.14, 0, 5.26]]}, {"site": "C1", "mean": 1.83, "tensor": [[-0.19, 0, -0.22], [0, 0.23, 0], [0.02, 0, 5.45]]}, {"site": "C2", "mean": 1.67, "tensor": [[0.13, 0, 0.37], [0, -0.18, 0], [0.35, 0, 5.06]]}, {"site": "N1", "mean": -2.43, "tensor": [[-1.87, 0, -0.07], [0, -0.71, 0], [-0.27, 0, -4.72]]}, {"site": "N2", "mean": -2.42, "tensor": [[-1.57, 0, -0.13], [0, -1.54, 0], [-0.09, 0, -4.16]]}, {"site": "N3", "mean": -2.16, "tensor": [[-0.72, 0, -0.26], [0, -1.6, 0], [-0.14, 0, -4.16]]}], "infrared_active_frequencies_cm-1": [136, 156, 188, 216, 228, 257, 286, 343, 624, 638, 668, 696, 1314, 2019, 2063], "permittivity_that_each_adds": [0.45, 1.1, 0.68, 1.44, 2.85, 0.72, 0.01, 0.06, 0.02, 0.05, 0.04, 0.02, 0.0, 0.0, 0.31], "other_optical_frequencies_cm-1": [77, 79, 153, 160, 202, 209, 243, 254, 286, 304, 653, 674, 1319, 1338, 2036], "highest_polar_longitudinal_frequency_cm-1": 2223}, "measured": ["Measured on La2(CN2)3 (C2/c): highest zone-centre phonon 2029 cm⁻¹ (powder, FT-IR in KBr pellet)."], "ground_state": {"method": "r²SCAN", "program": "dft", "energy_above_hull_meV_per_atom": 0, "magnetic_order": "none"}, "notes_on_the_results": {"notes": ["The k-mesh may be coarse for the vibrations. It wasn't refined further, since a small error in their forces would change the static permittivity by under 4%.", "Of the 7.76 that the ions add to the mean permittivity, 2.85 comes from the vibration at 228 cm⁻¹ (kinetic energy 55% N, 26% La and 19% C), 1.44 from that at 216 cm⁻¹ (53% N, 28% C and 19% La) and 1.10 from that at 156 cm⁻¹ (64% N, 22% C and 14% La). The lowest vibration that adds 0.1 or more is at 136 cm⁻¹ (61% N, 28% C and 11% La), and adds 0.45. The polar vibrations' mean frequency, weighted by what each adds and taken over inverse squares, is 204 cm⁻¹.", "The lowest optical vibration's kinetic energy is 89% La, and the highest one's 72% C and 28% N.", "The structure's symmetry forbids piezoelectricity.", "The remaining notes are on the crystal's structure and ground state.", "Learned potentials relaxed some other structures of this formula and put them higher, and DFT didn't calculate them, so one may still be lower."]}, "run_times": {"this_property": ["r²SCAN DFPT Γ-point phonons, permittivity and Born charges with their ground state (11 atoms, 64 k-points, further k-points of its own for the field's response): 26 s on 16 vCPUs (Intel Xeon)."]}}